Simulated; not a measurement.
{"formula": "MgScGaO4", "space_group": "Imma", "property": "lattice thermal conductivity", "of": {"temperature_K": 600}, "method": {"name": "the phonons' Boltzmann equation with three-phonon, four-phonon and isotope scattering, and wave-like tunnelling between branches, on forces from r²SCAN", "program": "The DFT code, phono3py 4.13 and FourPhonon 1.3, with our own scripts for the force constants", "known_error": "In our test of r²SCAN near 300 K on 44 crystals that are bonded in three dimensions, it lay typically 13% above single crystals' measured values and 50% above polycrystals', and one in ten was off by a factor of 2."}, "notes": ["The conductivity is a mean over directions, for the perfect lattice as it is at 0 K, whether or not that survives to this temperature.", "The force constants were fitted to the forces in 100 randomly displaced supercells, with Born charges found by perturbation theory with r²SCAN.", "The strongest bonds set the cubic forces' share, which says little of a loosely held atom.", "The carriers' medians are weighted by the heat that each mode carries, and that of the free path needn't be the product of the other two. These medians follow whichever modes still carry the heat, so more scattering can raise them.", "Branches are counted from the lowest at each wavevector.", "The phonons' mesh has 630 wavevectors, and a listed mode's share of the heat is that of all its equivalent wavevectors together. The modes nearest Γ also stand for the longer waves that the mesh misses, so their shares, and those of the lowest frequencies, depend on the mesh.", "Tunnelling between branches is in the conductivity, and is left out of the shares of the heat and of the medians.", "The crystal is taken as perfectly ordered, and any mixing of its elements on one kind of site, as in a solid solution, would usually lower the conductivity, and greatly if their masses differ widely.", "An element's sites are numbered in the order in which the structure lists them.", "Wavevectors q are in the reciprocal axes of the conventional cell.", "The remaining notes are on the crystal's structure and ground state.", "The gap in r²SCAN is typically 20 to 30% too narrow, by our tests."], "values": {"conductivity_W_per_m_K": 13, "conductivity_by_axis_W_per_m_K": {"a": 13, "b": 13, "c": 12}, "isotopically_pure_conductivity_W_per_m_K": 13, "conductivity_in_100_nm_grains_W_per_m_K": 7.4, "conductivity_by_axis_within_one_100_nm_grain_W_per_m_K": {"a": 7.3, "b": 8.0, "c": 6.9}, "frequency_below_which_heat_is_carried_in_100_nm_grains_cm-1": {"50%": 115, "90%": 295}, "percent_of_heat_by_the_lowest_three_branches_in_100_nm_grains": 71, "lattice_thermal_diffusivity_mm2_per_s": 3.6, "isochoric_heat_capacity_MJ_per_m3_K": 3.51, "heat_carriers": {"median_free_path_nm": 68, "median_speed_km_per_s": 4.5, "median_lifetime_ps": 12, "percent_of_heat_capacity_that_carries_half_the_heat": 0.45}, "frequency_below_which_heat_is_carried_cm-1": {"50%": 84, "90%": 241}, "percent_of_heat_by_frequency_cm-1": {"0 to 50": 24, "50 to 100": 36, "100 to 150": 21, "150 to 200": 4, "200 to 250": 5, "250 to 300": 3, "300 to 350": 1, "over 350": 4}, "percent_of_heat_by_branch": {"1": 22, "2": 40, "3": 21, "4": 2, "5": 1, "6": 0, "7 to 42": 14}, "modes_that_carry_the_most_heat": [{"branch": 2, "at": "q = (1/9, 0, 0)", "equivalent_wavevectors": 2, "frequency_cm-1": 31, "speed_km_per_s": 4.9, "lifetime_ps": 160, "percent_of_heat": 4.0}, {"branch": 2, "at": "q = (1/9, 1/7, 1/5)", "equivalent_wavevectors": 8, "frequency_cm-1": 62, "speed_km_per_s": 4.8, "lifetime_ps": 35, "percent_of_heat": 3.3}, {"branch": 2, "at": "q = (0, 1/7, 0)", "equivalent_wavevectors": 2, "frequency_cm-1": 40, "speed_km_per_s": 5.0, "lifetime_ps": 89, "percent_of_heat": 3.3}, {"branch": 2, "at": "q = (0, 0, 1/5)", "equivalent_wavevectors": 2, "frequency_cm-1": 39, "speed_km_per_s": 4.9, "lifetime_ps": 91, "percent_of_heat": 3.2}, {"branch": 2, "at": "q = (1/9, 1/7, 0)", "equivalent_wavevectors": 4, "frequency_cm-1": 50, "speed_km_per_s": 4.8, "lifetime_ps": 59, "percent_of_heat": 3.1}, {"branch": 3, "at": "q = (1/9, 0, 0)", "equivalent_wavevectors": 2, "frequency_cm-1": 52, "speed_km_per_s": 8.2, "lifetime_ps": 43, "percent_of_heat": 3.0}, {"branch": 1, "at": "q = (0, 0, 1/5)", "equivalent_wavevectors": 2, "frequency_cm-1": 38, "speed_km_per_s": 4.7, "lifetime_ps": 83, "percent_of_heat": 2.7}, {"branch": 3, "at": "q = (1/9, 0, 1/5)", "equivalent_wavevectors": 4, "frequency_cm-1": 84, "speed_km_per_s": 8.1, "lifetime_ps": 17, "percent_of_heat": 2.5}], "heat_capacity_weighted_anharmonic_linewidth_percent_of_frequency": 2.5, "cubic_forces_at_classical_thermal_displacements_percent_of_harmonic": 23, "four_phonon_percent_of_heat_carrying_phonons_scattering": 7, "tunnelling_percent_of_conductivity": 6}, "structure": {"cell": {"a": 5.943, "b": 6.068, "c": 8.454}, "sites": [["Mg", "4c", 0.25, 0.25, 0.25], ["Sc", "4a", 0, 0, 0], ["Ga", "4e", 0, 0.25, 0.6293], ["O", "8h", 0, 0.007, 0.2468], ["O", "8i", 0.2435, 0.25, 0.0031]], "relaxed_in": "r²SCAN", "starting_structure": "a calculated one from the Alexandria database"}, "ground_state": {"method": "r²SCAN", "program": "dft", "energy_above_hull_meV_per_atom": 36, "magnetic_order": "none"}, "notes_on_the_results": {"notes": ["The conductivity would be 7% higher without four-phonon scattering, and unchanged in the relaxation-time approximation.", "Our own correction for the longest sound waves, which phono3py's mesh samples poorly, gives 15% of the conductivity.", "The grains' walls are taken to scatter every phonon. The conductivity in grains includes 0.73 W/(m K) of tunnelling, which was calculated again with the walls' scattering added to the modes' widths. The values by axis within one grain include tunnelling.", "Tunnelling isn't calculated again for the mean values without four-phonon scattering and with one isotope of each element, but is held at 0.72 W/(m K).", "By the fitted force constants, the lowest optical mode at Γ is 151 cm⁻¹, with 66% of its kinetic energy on Sc, 20% on Mg and 13% on O (13% on O1); and the lowest mode of the waves that double the cell, at q = (1/2, 0, 1/2), is 115 cm⁻¹, with 35% of its kinetic energy on Sc, 34% on Ga and 25% on O (14% on O1 and 11% on O2). A mode can be low because its atoms are heavy, so these shares needn't show which atom is held most loosely.", "A separate calculation of its harmonic spectrum, by frozen waves, found no imaginary mode at its own wavevectors."]}, "run_times": {"this_property": ["Drawing of randomly displaced supercells: 2 s on 4 vCPUs (AMD EPYC).", "r²SCAN single point, 78 runs: from 10 s (42 atoms, 4 k-points) to 25 s (70 atoms, 4 k-points) on 4 vCPUs (AMD EPYC), summing to 24 min.", "r²SCAN single point, 26 runs: from 8 s (56 atoms, 2×2×2 k-mesh) to 18 s (70 atoms, 12 k-points) on 16 vCPUs (AMD EPYC), summing to 4.8 min.", "r²SCAN DFPT permittivity and Born charges with their ground state (14 atoms, 4×4×4 k-mesh, further k-points of its own for the field's response): 10 s on 16 vCPUs (AMD EPYC).", "phono3py and FourPhonon, phonon Boltzmann transport with three-phonon scattering and randomly sampled four-phonon processes, after a fit of force constants to given forces (14 atoms, 630 three-phonon q-points): 5.3 min on 16 vCPUs (AMD EPYC).", "Together these used 4.3 vCPU-hours."]}}